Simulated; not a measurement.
{"formula": "TiPt12In3", "space_group": "P4/mmm", "property": "optical response and colour of a metal", "method": {"name": "r²SCAN", "program": "dft", "known_error": "In our tests on 21 metals, its reflectance near 633 nm missed the measured one by 4 percentage points in the median, but by 19 to 28 in copper, TiN and AuAl₂, and in an earlier test by 38 in VN."}, "notes": ["The spectrum is that of independent particles, without local fields or spin–orbit coupling. The free electrons' damping isn't calculated, but taken as 0.1 eV. The transitions between bands are smeared by 0.1 eV, and their lifetimes, which would smooth peaks and dips, are left out.", "A reflectance is a flat surface's at normal incidence, and the colour is that of its mirror reflection in daylight. They and ε are means over polarisations. The film is free-standing and has that mean ε, and the sunlight is AM1.5G. The sphere is far smaller than the wavelength, and a value for a range is a mean over photon energy.", "The lowest plasmon is taken as the first energy at which ε₁ rises through zero with an ε₂ under 2, or under 5 if that zero is sharp. The strongest peak of energy loss can lie far higher. Over 8 eV ε₁ often grazes zero, so the plasmon can be many eV wide, and another zero could have counted. Its energy hasn't been tested against measurement."], "values": {"unscreened_plasma_energy_of_free_electrons_eV": 3.49, "least_unscreened_plasma_energy_over_polarisations_eV": 2.94, "polarisation_of_plasmon_and_onset": "across c", "lowest_plasmon_eV": 23.24, "interband_onset_eV": null, "reflectance_percent": {"450 nm": 60, "550 nm": 66, "633 nm": 65, "650 nm": 64}, "permittivity_at_633_nm": {"ε1": 2.2, "ε2": 45}, "interband_ε2": {"0.5 eV": 43, "0.75 eV": 37, "1 eV": 31, "1.25 eV": 39, "1.5 eV": 40, "2 eV": 44, "3 eV": 19, "5 eV": 6.6}, "colour_CIELAB": {"L*": 85, "a*": -2, "b*": 4, "C*": 5}, "sunlight_absorbed_by_an_opaque_piece_percent": 38, "daylight_through_a_10_nm_film_percent": 11, "width_of_hyperbolic_range_eV": 0.0, "absorption_of_a_small_sphere_in_water_um2_per_um3": {"400 to 700 nm": 10, "700 to 1350 nm": 3.0}, "mean_interband_ε2_from_800_to_2500_nm": 37}, "structure": {"cell": {"a": 3.99, "c": 15.961}, "sites": [["Ti", "1a", 0, 0, 0], ["Pt", "1c", 0.5, 0.5, 0], ["Pt", "1d", 0.5, 0.5, 0.5], ["Pt", "2h", 0.5, 0.5, 0.2456], ["Pt", "4i", 0, 0.5, 0.1174], ["Pt", "4i", 0, 0.5, 0.3735], ["In", "1b", 0, 0, 0.5], ["In", "2g", 0, 0, 0.2485]], "relaxed_in": "r²SCAN", "starting_structure": "a calculated one from the Alexandria database"}, "ground_state": {"method": "r²SCAN", "program": "dft", "energy_above_hull_meV_per_atom": 0, "magnetic_order": "none"}, "notes_on_the_results": {"notes": ["The free electrons' plasma energy is 3.49 eV (3.7 across c and 2.9 along c). The plasmon is given for light polarised across c, where the crystal conducts best. That polarisation's ε₁ first rises through zero at 0.66 eV, but with an ε₂ of 38 that is too damped to count as a plasmon. The lowest zero that is sharp, or has little loss, is the plasmon at 23.24 eV.", "Up to 8 eV, the mean ε₂ of the transitions between bands has a local peak of 45 at 1.9 eV. For light polarised across c, the ε₂ of the transitions between bands is already over 1 at 0.3 eV, the lowest energy that is looked at, so no onset is given. A clear window, in which it stays under 1 just above the plasmon, is looked for only where the plasmon lies under 5 eV.", "The absorption of a small sphere of it in water has no strong, clear peak between 0.5 and 5 eV, but rises to 70 μm² per μm³ by 5 eV. The sphere's plasmon needs ε₁ near −3.5 and a small ε₂.", "From 6.48 eV to 7.17 eV, ε₁ is negative for one polarisation and positive for another, and that is the widest of several such stretches. But to count as hyperbolic it has to be larger in size than ε₂ in both, and no such range is 0.05 eV wide. Within that stretch it comes nearest at 6.88 eV, where ε is −0.41 + 5.9i across c and 0.24 + 5.8i along c."]}, "run_times": {"this_property": ["r²SCAN single point with independent-particle optics (16 atoms, 256 k-points, 128-point k-mesh for the optics, 278 bands, k·p interpolation between the k-points): 7.2 min on 4 vCPUs (Intel Xeon)."]}}